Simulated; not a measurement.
{"formula": "SrTiO3", "space_group": "P4mm", "property": "relaxed structure and formation energy", "method": {"name": "r²SCAN", "program": "dft", "known_error": "On oxides and halides in our tests, it missed measured formation enthalpies by 0.07 eV per atom and volumes by 1% on average. Its competing phases and elements may have used one too. Put on one zero, their energies agreed within 0.13 meV per atom in nine of ten, but about one magnetic run in fifty ended in another state."}, "notes": ["A learned potential took the relaxation's first steps, and DFT finished it. No distortion of lower symmetry was looked for, except any that an order of spins or orbitals brings, so the crystal may be unstable against one.", "The hull is built from a list of measured and predicted phases of these elements, in the same method. Most of those were relaxed by a learned potential and then loosely by DFT, which in a few left the potential's cell as it was.", "In our tests the cohesive energies of 22 transition metals missed by 0.4 eV per atom on average, and a compound carries its elements' errors in proportion.", "A label such as O1 counts that element's sites, in the structure's order.", "The formation energy is relative to fcc Sr (ferromagnetic in r²SCAN, unlike the real metal; the moments lower that metal by about 8 meV per Sr atom), ω-Ti (lower in r²SCAN than its usual form) and O₂ molecules.", "The gap in r²SCAN is typically 20 to 30% too narrow, by our tests."], "structure": {"cell": {"a": 3.904, "c": 3.922}, "sites": [["Sr", "1a", 0, 0, 0], ["Ti", "1b", 0.5, 0.5, 0.4965], ["O", "1b", 0.5, 0.5, 0.0161], ["O", "2c", 0.5, 0, 0.516]], "relaxed_in": "r²SCAN", "before_relaxation": {"source": "a calculated one from the Open Quantum Materials Database", "space_group": "P4mm", "cell": {"a": 3.902, "c": 3.95}, "sites": [["Sr", "1a", 0, 0, 0], ["Ti", "1b", 0.5, 0.5, 0.4992], ["O", "1b", 0.5, 0.5, 0.0192], ["O", "2c", 0.5, 0, 0.5208]]}}, "values": {"formation_energy_eV_per_atom": -3.454, "energy_above_hull_meV_per_atom": 0, "cohesive_energy_eV_per_atom": 6.45, "band_gap_eV": 2.28, "gap_is_direct": false, "least_direct_gap_eV": 2.72, "density_g_per_cm3": 5.1, "volume_Å3_per_atom": 11.95, "magnetic_order": "none", "dimensions_of_bonding": 3, "is_polar": true, "nearest_neighbours_Å": {"Ti–O": 1.88, "Sr–O": 2.72}, "neighbours": {"Sr": "12 O (4 at 2.72, 4 at 2.76 and 4 at 2.81 Å) [SrO₁₂ cuboctahedron]", "Ti": "6 O (1 at 1.88, 4 at 1.95 and 1 at 2.04 Å) [TiO₆ octahedron]", "O1": "2 Ti at 1.88 and 2.04 Å (180° apart) and 4 Sr at 2.76 Å", "O2": "2 Ti at 1.95 Å (176° apart) and 4 Sr (2 at 2.72 and 2 at 2.81 Å)"}, "shortest_distances_of_other_pairs_Å": {"Sr–Ti": 3.38, "Sr–Sr": 3.9, "Ti–Ti": 3.9}, "lowest_mixture_of_other_formulas": [{"formula": "Sr4Ti3O10", "space_group": "I4/mmm", "share_of_atoms": 0.68, "formation_energy_eV_per_atom": -3.413, "structure_is_from": "the Materials Project"}, {"formula": "SrTi2O5", "space_group": "C2", "share_of_atoms": 0.32, "formation_energy_eV_per_atom": -3.394, "structure_is_by_analogy": true}], "energy_above_that_mixture_meV_per_atom": -47}, "measured": ["Measured at an unlisted temperature, in space group Pm-3m: a = 3.905 Å (Longo et al., Physical Chemistry Chemical Physics, 2010; COD 7212245). The relaxed volume is 0.4% larger. The relaxed crystal is less symmetric than the measured one: its cell's shape differs by strains of up to 0.3%, and its atoms are displaced by up to 0.05 Å.", "The measured enthalpy of formation is −3.463 eV per atom, at room temperature, for the crystal whose published structure has space group Pm-3m (quoted by Friedrich et al., arXiv:1811.08952, 2018).", "The measured band gap is 3.25 eV, at an unstated temperature, for the crystal whose published structure has space group Pm-3m (quoted by Ricca and Aschauer, arXiv:2202.01073, 2022).", "The measured least direct gap is 3.77 eV, at 300 K, by spectroscopic ellipsometry, on a single crystal, for the crystal whose published structure has space group Pm-3m (Rössle et al., arXiv:1309.1245, 2013).", "The measured zero-point shift of the gap is −336 meV, from extrapolating the gap's dependence on temperature, for the crystal whose published structure has space group Pm-3m (quoted by Miglio et al., arXiv:2011.12765, 2020).", "The measured positron lifetime in the perfect crystal is 149 ps, corrected for trapping at vacancies by a simple model, at room temperature, by positron annihilation lifetime spectroscopy, on a Nb-doped single crystal, for the crystal whose published structure has space group Pm-3m (Mackie et al., arXiv:0810.4264, 2008).", "The measured positron lifetime in a vacancy of Ti is about 181 ps, for a Ti vacancy, by the paper's assignment, by positron annihilation lifetime spectroscopy, on a single crystal, for the crystal whose published structure has space group Pm-3m (quoted by Keeble et al., arXiv:0906.5558, 2009).", "The measured bulk modulus is 177 GPa, by resonant ultrasound spectroscopy, on a single crystal, for the crystal whose published structure has space group Pm-3m (Theuss et al., arXiv:2303.03473, 2023).", "The measured isotropic shear modulus is 112.8 GPa, at room temperature, by pulse-echo ultrasonics, on a polycrystal, for the crystal whose published structure has space group Pm-3m (Carpenter et al., American Mineralogist, 2007).", "The measured isotropic Young's modulus is 285 GPa, at room temperature, for the crystal whose published structure has space group Pm-3m (quoted by Cordero et al., arXiv:2212.11564, 2022).", "The measured melting point is 2352 K, by differential thermal analysis, for the crystal whose published structure has space group Pm-3m (Guguschev et al., arXiv:1310.2117, 2013).", "The measured standard entropy is 21.83 J/(K·mol of atoms), from galvanic measurements, for the crystal whose published structure has space group Pm-3m (quoted by Guguschev et al., arXiv:1310.2117, 2013).", "The measured linear thermal expansion is 9.9 × 10⁻⁶/K, on heating from room temperature, by x-ray diffraction, on a single-crystal substrate, for the crystal whose published structure has space group Pm-3m (Sri Gyan et al., arXiv:2211.02033, 2022).", "The measured thermal conductivity of the lattice is 11 W/(m K), at 300 K, by a one-heater, two-thermometer technique, on a single crystal, for the crystal whose published structure has space group Pm-3m (Martelli et al., arXiv:1802.05868, 2018).", "The measured highest infrared-active phonon that isn't an LO mode is 546 cm⁻¹, at room temperature, by infrared reflectivity, on a bulk crystal, for the crystal whose published structure has space group Pm-3m (Xu et al., Nature Communications, 2024).", "The measured static permittivity is 316.3, at room temperature, by microwave cavity resonance, on a single crystal, for the crystal whose published structure has space group Pm-3m (Zhao et al., arXiv:2008.07088, 2020).", "The measured electronic permittivity is 5.1, for light of 0.9 eV, at 300 K, by ellipsometry, on a single crystal, for the crystal whose published structure has space group Pm-3m (Rössle et al., arXiv:1309.1245, 2013).", "The measured refractive index is 2.264, for light of 2,000 nm, by minimum deviation in a prism, on a single crystal, for the crystal whose published structure has space group Pm-3m (Bond, Journal of Applied Physics, 1965).", "The measured electron mobility is about 7 cm²/(V s), at 300 K, by the Hall effect, on La-doped films, for the crystal whose published structure has space group Pm-3m (Cain et al., Applied Physics Letters, 2013).", "The measured isotropic chemical shift of its O atoms is 465 ppm, relative to liquid water, by NMR, on a powder, for the crystal whose published structure has space group Pm-3m (quoted by Pechkis et al., arXiv:0908.1779, 2009).", "The measured isotropic chemical shift of its Sr atoms is 63.4 ppm, relative to aqueous SrCl₂, by strontium-87 NMR, for the crystal whose published structure has space group Pm-3m (Faucher, thesis, 2016).", "The measured isotropic chemical shift of its Ti atoms is −843 ppm, relative to liquid TiCl₄, by NMR, for the crystal whose published structure has space group Pm-3m (quoted by Li et al., arXiv:2307.15312, 2023).", "The measured heat of fusion is 25 ± 5 kJ per mole of atoms, at 2,352 K, by differential thermal analysis, on a single crystal, for the crystal whose published structure has space group Pm-3m (Guguschev et al., arXiv:1310.2117, 2013).", "The measured binding energy of the core level of its Sr atoms is 130.54 eV, for the 3d5/2 line, counted from the valence band's top, by x-ray photoemission, on a Nb-doped single crystal, for the crystal whose published structure has space group Pm-3m (Chambers et al., arXiv:1006.1378, 2010).", "The measured binding energy of the core level of its Ti atoms is 455.95 eV, for the 2p3/2 line, counted from the valence band's top, by x-ray photoemission, on a Nb-doped single crystal, for the crystal whose published structure has space group Pm-3m (Chambers et al., arXiv:1006.1378, 2010).", "The measured activation energy for migration of its O atoms is 0.6 eV, for the hopping of isolated oxygen vacancies, from anelastic relaxation spectra, for the crystal whose published structure has space group Pm-3m (quoted by Cordero et al., arXiv:2410.08767, 2024).", "A measured enthalpy of formation is usually for about 298 K, and from the elements in their standard states. It includes zero-point motion and the heat that the compound and its elements take up from 0 K, which a calculated formation energy leaves out.", "A measured gap includes the effects of vibrations and of spin–orbit coupling, which usually narrow it, and an optical one is lower again by the exciton's binding. Where the gap is indirect, a value that isn't said to be direct or indirect may be the lowest direct gap.", "Measured on SrTiO3 (perovskite, Pm-3m): band gap 3.3 eV.", "Measured on SrTiO3 (perovskite): band gap 3.2 eV (n-type anode, band-gap light photon energy).", "Measured on SrTiO3 (perovskite): band gap 3.2 eV (indirect, approximate).", "Measured on SrTiO3 (Pm-3m): density 5.13 g/cm³ (synthetic).", "Measured on SrTiO3 (isometric, Pm-3m): density 5.13 g/cm³ (single crystal).", "Measured on SrTiO3 (Pm-3m): density 5.1 g/cm³ (synthetic, specific gravity).", "Measured on SrTiO3 (cubic, Pm-3m): formation enthalpy -3.491 eV/atom.", "Measured on SrTiO3 (cubic, Pm-3m): formation enthalpy -1670.7 kJ/mol (298 K).", "Measured on SrTiO3 (perovskite, Pm-3m): formation enthalpy -1653 kJ/mol (galvanic cell measurements).", "Measured on SrTiO3 (cubic perovskite, Pm-3m): smallest direct gap 3.77 eV (single crystal, 300 K, spectroscopic ellipsometry).", "Measured on SrTiO3 (Pm-3m): smallest direct gap 3.74 eV (photoelectrolysis quantum efficiency).", "Measured on SrTiO3 (cubic perovskite, Pm-3m): smallest direct gap 3.75 eV (Γ-Γ).", "Measured on SrTiO3 (Pm-3m): volume 11.91 Å³/atom (diffraction).", "Measured on SrTiO3 (Pm-3m): volume 11.85 Å³/atom (diffraction)."], "notes_on_the_results": {"notes": ["Through its 12 O, Sr shares faces with 6 Sr and 8 Ti, and corners with 12 Sr. Through its 6 O, Ti shares faces with 8 Sr, and corners with 6 Ti (Ti–O–Ti 176 to 180°).", "Another structure of this formula, one from the Materials Project in space group I4/mcm, is level with the crystal, and has nearly the same volume.", "The relaxed crystal is itself among the listed phases, one built by analogy with a form of BaTiO₃.", "No moments survive from a start with parallel spins.", "The band gap is indirect, from A to Γ. The least direct gap lies at Γ."]}, "run_times": {"relaxation_and_ground_state": ["The learned potential PET-MAD, first guess at the structure, which DFT may not use (5 atoms): 13 s on 4 vCPUs (Intel Xeon).", "r²SCAN single point (5 atoms, 128 k-points, spin-polarised): 4 s on 4 vCPUs (AMD EPYC).", "r²SCAN relaxation, 2 runs (5 atoms): 5 s (128 k-points, 8 steps) and 8 s (588 k-points, 6 steps) on 4 vCPUs (AMD EPYC).", "r²SCAN single point with band energies, 2 runs (5 atoms, 128 k-points): 3 s (bands at 27 k-points) and 4 s (bands at 101 k-points) on 4 vCPUs (AMD EPYC).", "Together these used 2.5 vCPU-minutes."]}}